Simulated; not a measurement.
{"formula": "CuHgSI", "space_group": "Pna2_1", "property": "dielectric response", "method": {"name": "r²SCAN perturbation theory for the field, and r²SCAN+rVV10 finite displacements for the vibrations, at 0 K", "program": "dft", "known_error": "In our tests against measurements, in r²SCAN, electronic permittivities over 5, in transition metals' compounds, were typically 16% too high (12 crystals), and static ones under 20 in those compounds were 13% off (10, mostly measured at room temperature)."}, "notes": ["In our tests on crystals that have gaps under 1.5 eV and no Pb or Bi, the electronic permittivity was up to 40% off.", "Our six compounds of Cu had electronic permittivities 15 to 38% too high.", "The indices and the reflectance, at normal incidence, hold well below the gap and above the vibrations, and the polarisability is by Clausius and Mossotti's relation. A single permittivity is a mean over directions, and the single index and the reflectance follow from the mean electronic permittivity. The principal indices are listed lowest first, and the birefringence is their spread.", "Tensors have x along a and y in the plane of a and b, and a Born tensor is that of the atom at its site's listed position, with a row for each direction of the field.", "The listed frequencies are harmonic, at Γ and transverse, with each degenerate set given once. Stability away from Γ wasn't calculated.", "The static permittivity is for a cell that keeps its shape, so it leaves out any part from a piezoelectric strain.", "The values leave out spin–orbit coupling.", "The remaining notes are on the crystal's structure and ground state.", "r²SCAN binds monovalent Cu in halides too weakly against divalent Cu and the metal, by 0.3 to 0.5 eV for each Cu atom in our tests against measurement. So it makes the real CuCl, CuBr and CuI unstable, and halides with less Cu too stable.", "r²SCAN+rVV10 puts Cu's and Ag's filled d levels too high, so such a compound's gap is typically 0.6 to 1.1 eV too narrow, and can close."], "caution": "Some of these results are doubtful; see the notes after them.", "structure": {"cell": {"a": 7.086, "b": 8.372, "c": 6.96}, "sites": [["Cu", "4a", 0.0757, 0.1402, 0], ["Hg", "4a", 0.0266, 0.5386, 0.1155], ["S", "4a", 0.1187, 0.6598, 0.4136], ["I", "4a", 0.086, 0.1259, 0.3849]], "relaxed_in": "r²SCAN+rVV10", "starting_structure": "a measured one from the Crystallography Open Database"}, "values": {"static_permittivity": 13.3, "electronic_permittivity": 7.51, "ionic_permittivity": 5.81, "refractive_index": 2.74, "principal_refractive_indices": [2.597, 2.724, 2.893], "birefringence": 0.296, "reflectance_below_the_gap": 0.217, "electronic_polarisability_Å3_per_formula_unit": 16.9, "static_permittivity_tensor": [[9.81, 0, 0], [0, 11.8, 0], [0, 0, 18.4]], "electronic_permittivity_tensor": [[6.74, 0, 0], [0, 7.42, 0], [0, 0, 8.37]], "born_charges_e": [{"site": "Cu", "mean": 0.84, "tensor": [[0.47, 0.22, 0.1], [0.38, 0.84, 0.01], [0.14, 0.14, 1.22]]}, {"site": "Hg", "mean": 1.96, "tensor": [[1.33, 0.35, -0.17], [0.47, 1.95, -0.05], [0.14, 0.29, 2.61]]}, {"site": "S", "mean": -1.21, "tensor": [[-0.43, -0.46, 0.25], [-0.35, -1.18, 0.5], [0.14, 0.15, -2.02]]}, {"site": "I", "mean": -1.59, "tensor": [[-1.36, 0.15, -0.11], [0.14, -1.6, -0.04], [-0.19, 0.01, -1.81]]}], "infrared_active_frequencies_cm-1": [27, 30, 36, 41, 51, 54, 59, 62, 62, 66, 67, 69, 72, 77, 79, 84, 102, 109, 112, 116, 124, 132, 137, 157, 280, 283, 287, 291, 297, 308, 330, 344, 351], "permittivity_that_each_adds": [1.99, 0.03, 0.03, 0.01, 0.13, 0.71, 0.83, 0.0, 0.06, 0.26, 0.01, 0.01, 0.0, 0.38, 0.08, 0.11, 0.02, 0.47, 0.01, 0.01, 0.23, 0.06, 0.03, 0.01, 0.1, 0.0, 0.02, 0.0, 0.0, 0.0, 0.21, 0.01, 0.02], "other_optical_frequencies_cm-1": [20, 36, 48, 55, 58, 79, 96, 125, 146, 275, 311, 330], "highest_polar_longitudinal_frequency_cm-1": 352}, "ground_state": {"method": "r²SCAN+rVV10", "program": "dft", "energy_above_hull_meV_per_atom": 19, "magnetic_order": "none"}, "notes_on_the_results": {"notes": ["The least direct gap is only 0.94 eV in r²SCAN+rVV10, whose gaps are usually too narrow, so the electronic permittivity and the figures that grow with it may be too large. In our tests r²SCAN's ε∞ was 7% above measurement in GaAs, but 29% in Cu₂O, whose band edge has d states.", "Of the 5.81 that the ions add to the mean permittivity, 1.99 comes from the vibration at 27 cm⁻¹ (kinetic energy 77% Hg and 12% I), 0.83 from that at 59 cm⁻¹ (50% I and 43% Hg) and 0.71 from that at 54 cm⁻¹ (68% Hg, 18% I and 12% Cu). The polar vibrations' mean frequency, weighted by what each adds and taken over inverse squares, is 41 cm⁻¹.", "The lowest optical vibration's kinetic energy is 97% Hg, and the highest one's 88% S and 10% Hg."]}, "run_times": {"this_property": ["r²SCAN+rVV10 finite-difference Γ-point phonons with their ground state (16 atoms, 72 k-points): 2.5 min on 16 vCPUs (AMD EPYC).", "r²SCAN DFPT permittivity and Born charges with their ground state (16 atoms, 72 k-points, further k-points of its own for the field's response): 4.4 min on 16 vCPUs (Intel Xeon).", "Together these used 1.8 vCPU-hours."]}}